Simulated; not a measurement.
{"material": "amorphous Si₁₈Se₈₂", "family": "selector and phase-change alloys", "design": {"base": "Se", "second": "Si", "second_percent": 18, "third": null, "third_percent": 0, "fourth": null, "fourth_percent": 0}, "nominal_atomic_percent": {"Se": 82.0, "Si": 18.0}, "method": "One cell of this glass, which learned potentials quenched from the melt and DFT then relaxed. One cell's values scatter about the glass's. The melts were cooled under a load, which was chosen to bring six trial glasses near their measured densities. So fast a quench leaves more disorder than a real glass has, and the composition may really crystallise or unmix. VASP then calculated the cells in r²SCAN+rVV10 at one k-point, without spin. A cell counts as relaxed if no force is over 0.15 eV/Å. A learned potential proposes how the ions follow a strain or a field, and directions in which it slides are pinned. That can leave one cell's modulus a fifth too high. The moduli are Voigt's averages, an upper bound. Neighbours are counted within 0.4 Å of the sum of their covalent radii but not across four-membered rings, and their means are over the atoms. The mean bond length averages each kind of bond's median. The formation energy is from the elements' crystals and molecules, whose runs had their own cutoff and k-meshes, with no correction. The electrons' responses are plain r²SCAN's. The spectrum is of independent electrons on a finer mesh, with the empty bands raised by HSE06's shift. Tauc's line is fitted where α is 100,000 to 400,000 per cm. The index is at 1550 nm, from that spectrum alone. The index leaves out the defects' absorption, below the Tauc gap or under 0.25 eV in r²SCAN. A nearly gapless cell's index can be a fifth from the others'.", "check_against_measurements": {"summary": "Against measurements on chalcogenide films and glasses, this method's mean error, and its root-mean-square error in a change, were: density 3% low and 4% (32 cases, and 1 with no value); Young's modulus 14% low and 20% (32 cases); index 7% high and 11% (18 cases); dielectric constant κ 4% high and 24% (8 cases, and 2 with no value); Tauc gap 22% low and 29% (27 cases). Over amorphous materials of all sorts, they were 1% high and 2% for 50 bond lengths, and 1% high and 13% for 53 coordination numbers. Between like materials the Tauc gap did no better than predicting no change. There were too few cases to judge dielectric constant κ. No formation energy or thermal conductivity was compared.", "properties": {"density": {"bar": "met", "least_change_taken_as_resolved": "10%"}, "Young's modulus": {"bar": "missed, with an error in a change of 20%, against a bar of 13% and 44% for predicting no change", "least_change_taken_as_resolved": "22%"}, "refractive index": {"bar": "missed, with an error in a change of 11%, against a bar of 3.5% and 22% for predicting no change", "least_change_taken_as_resolved": "13%"}, "mean bond length": {"bar": "missed, with an error in a change of 2.7% among films, against a bar of 2% and 22% for predicting no change", "least_change_taken_as_resolved": "4%"}, "mean coordination number": {"bar": "missed, with an error in a change of 13% (15% among films), against a bar of 10% and 69% for predicting no change", "least_change_taken_as_resolved": "17%"}}, "failed": {"Tauc gap, between like materials": "an error in a change of 29%, against a bar of 9% and 24% for predicting no change"}}, "atoms_in_the_cell": {"Se": 82, "Si": 18}, "density_g_per_cm3": 3.653, "youngs_modulus_gpa": 10.221, "mean_coordination": 2.36, "mean_bond_length_angstrom": 2.316, "formation_energy_ev_per_atom": -0.185, "bulk_modulus_gpa": 9.379, "shear_modulus_gpa": 3.876, "failures": [], "structure_from_the_learned_potential": {"cubic_cell_side_angstrom": 14.584, "positions_angstrom": {"Se": [[5.075, 0.894, 1.366], [4.684, 8.521, 10.748], [11.402, 6.952, 9.881], [9.604, 10.02, 3.764], [4.048, 2.266, 12.139], [0.033, 12.006, 6.5], [0.834, 3.578, 13.181], [11.732, 1.874, 6.989], [1.778, 2.808, 2.256], [11.737, 10.73, 10.183], [7.602, 6.332, 10.463], [7.806, 0.908, 13.158], [6.181, 4.941, 13.554], [2.027, 14.306, 4.897], [3.996, 0.919, 4.818], [10.454, 10.823, 0.473], [10.626, 9.204, 5.738], [2.95, 10.455, 12.912], [7.064, 5.071, 7.022], [11.544, 2.771, 10.214], [2.793, 6.877, 13.8], [12.929, 8.323, 13.356], [0.183, 6.573, 10.772], [2.672, 4.135, 11.803], [1.567, 9.245, 5.185], [10.176, 7.21, 1.146], [5.392, 14.303, 3.383], [13.357, 13.252, 8.034], [12.42, 13.311, 2.287], [5.689, 10.192, 2.015], [1.943, 14.445, 13.588], [3.59, 4.107, 1.539], [9.209, 12.484, 6.852], [4.198, 10.17, 9.167], [8.886, 8.167, 6.937], [1.869, 10.043, 8.995], [8.643, 11.956, 12.146], [5.184, 4.855, 5.588], [11.319, 0.757, 9.094], [13.588, 4.826, 7.677], [6.258, 4.543, 11.214], [13.133, 9.498, 2.325], [2.423, 6.516, 7.812], [10.754, 1.692, 1.373], [0.875, 5.961, 4.437], [5.236, 7.005, 13.843], [13.497, 12.277, 10.17], [13.14, 0.75, 13.276], [9.33, 3.392, 10.691], [0.87, 1.208, 10.256], [7.679, 6.635, 3.654], [13.713, 5.859, 1.502], [6.814, 12.037, 1.252], [4.087, 1.655, 8.396], [3.858, 11.038, 3.341], [2.2, 12.787, 6.777], [5.504, 12.837, 14.03], [1.646, 3.057, 6.192], [13.932, 11.658, 13.858], [11.769, 5.061, 13.026], [10.382, 3.986, 1.85], [13.363, 2.798, 3.743], [3.971, 13.557, 10.661], [0.092, 13.966, 2.018], [13.726, 8.575, 7.6], [5.393, 8.687, 5.966], [6.037, 7.378, 9.133], [9.79, 12.05, 10.11], [2.53, 8.987, 0.127], [9.311, 13.698, 13.547], [7.424, 0.173, 9.52], [5.574, 3.024, 2.198], [10.336, 4.845, 5.737], [5.257, 10.836, 12.809], [11.781, 0.2, 5.384], [9.266, 13.325, 3.254], [11.842, 6.183, 4.467], [4.041, 7.321, 3.034], [9.197, 2.747, 12.948], [8.727, 0.783, 2.192], [5.563, 12.951, 7.173], [8.075, 1.132, 5.97]], "Si": [[14.492, 13.818, 14.351], [12.568, 11.361, 1.091], [12.706, 6.714, 11.747], [5.249, 14.341, 8.952], [0.979, 5.206, 6.599], [9.592, 14.153, 5.343], [12.117, 6.63, 0.055], [7.595, 13.988, 7.388], [12.328, 4.641, 2.882], [1.417, 8.522, 7.359], [8.57, 6.243, 5.714], [5.613, 6.867, 4.589], [3.14, 1.083, 10.382], [13.456, 6.724, 8.909], [0.862, 3.709, 4.141], [3.729, 9.087, 4.471], [0.602, 1.405, 12.523], [10.879, 9.216, 2.035]]}}, "structure_relaxed_by_dft": {"cubic_cell_side_angstrom": 14.695, "positions_angstrom": {"Se": [[5.129, 0.904, 1.354], [5.094, 8.618, 10.586], [11.547, 7.031, 10.001], [9.656, 10.043, 3.844], [4.058, 2.197, 12.334], [14.678, 12.164, 6.524], [0.836, 3.514, 13.343], [11.404, 2.009, 7.225], [1.91, 3.098, 2.258], [11.841, 10.922, 10.145], [7.633, 6.124, 10.318], [7.81, 0.871, 13.195], [6.296, 4.954, 13.628], [1.931, 14.567, 4.969], [3.989, 0.892, 4.827], [10.488, 10.917, 0.574], [10.607, 9.12, 5.801], [2.842, 10.48, 13.166], [7.079, 4.878, 6.916], [11.691, 2.816, 10.423], [2.844, 6.846, 13.977], [13.05, 8.384, 13.502], [0.195, 6.591, 10.935], [2.727, 4.111, 12.037], [1.593, 9.328, 5.28], [10.284, 7.256, 1.22], [5.289, 14.327, 3.319], [13.503, 13.508, 8.075], [12.53, 13.445, 2.337], [5.69, 10.296, 2.046], [1.909, 14.486, 13.632], [3.888, 4.23, 1.636], [9.257, 12.636, 6.861], [4.426, 10.305, 9.14], [8.835, 8.049, 6.936], [2.069, 10.159, 9.074], [8.736, 12.041, 12.212], [5.171, 4.826, 5.508], [11.508, 0.783, 9.318], [13.703, 4.961, 7.748], [6.299, 4.438, 11.296], [13.198, 9.59, 2.378], [2.434, 6.61, 7.928], [10.965, 1.681, 1.387], [0.885, 6.113, 4.511], [5.284, 6.996, 13.895], [13.602, 12.472, 10.184], [13.222, 0.733, 13.322], [9.447, 3.369, 10.856], [0.915, 1.259, 10.325], [7.686, 6.64, 3.628], [13.855, 5.946, 1.509], [6.835, 12.115, 1.269], [4.143, 1.746, 8.534], [3.894, 11.127, 3.454], [2.169, 12.903, 6.724], [5.471, 12.92, 14.159], [1.696, 3.203, 6.245], [13.934, 11.745, 13.998], [11.82, 5.152, 13.176], [10.574, 3.974, 1.846], [13.62, 2.846, 3.696], [4.021, 13.683, 10.721], [0.084, 14.112, 1.971], [13.912, 8.743, 7.83], [5.411, 8.669, 5.99], [6.034, 7.092, 8.963], [9.862, 12.206, 10.163], [2.584, 8.947, 0.238], [9.292, 13.766, 13.673], [7.479, 0.184, 9.51], [5.76, 2.985, 2.289], [10.386, 4.794, 5.635], [5.13, 10.935, 12.974], [11.702, 0.52, 5.462], [9.404, 13.439, 3.26], [11.965, 6.169, 4.51], [4.038, 7.391, 3.031], [9.226, 2.708, 13.107], [8.918, 0.746, 2.106], [5.532, 13.102, 7.207], [7.947, 1.092, 5.873]], "Si": [[14.559, 13.909, 14.43], [12.621, 11.471, 1.157], [12.818, 6.773, 11.893], [5.28, 14.491, 9.005], [0.992, 5.338, 6.669], [9.598, 14.331, 5.351], [12.219, 6.706, 0.103], [7.591, 14.094, 7.372], [12.513, 4.671, 2.887], [1.484, 8.643, 7.471], [8.571, 6.146, 5.664], [5.608, 6.872, 4.574], [3.186, 1.111, 10.499], [13.619, 6.823, 9.047], [0.951, 3.867, 4.175], [3.743, 9.137, 4.512], [0.589, 1.377, 12.589], [10.947, 9.28, 2.102]]}}, "run_times": ["melt and quench on a learned NEP in LAMMPS, and an anneal on PET-MAD-S 1.6, 6 runs (100 atoms): 1,277 to 1,557 s each on 4 vCPUs (AMD EPYC).", "r²SCAN+rVV10 relaxation in VASP, 6 runs (100 atoms): 349 to 2,052 s each on 16 vCPUs (AMD EPYC, Intel Xeon).", "r²SCAN response to a field in VASP, 4 runs (100 atoms): 1,764 to 2,691 s each on 16 vCPUs (AMD EPYC).", "r²SCAN+rVV10 force constants in VASP, 4 runs (100 atoms): 453 to 667 s each on 16 vCPUs (AMD EPYC, Intel Xeon).", "r²SCAN+rVV10 elastic constants in VASP, 6 runs (100 atoms): 716 to 1,520 s each on 16 vCPUs (AMD EPYC).", "HSE06 levels in VASP, 4 runs (100 atoms): 195 to 295 s each on 16 vCPUs (AMD EPYC).", "r²SCAN optical spectrum in VASP, 4 runs (100 atoms): 417 to 703 s each on 16 vCPUs (AMD EPYC)."]}